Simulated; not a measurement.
{"formula": "TiPN3", "space_group": "Amm2", "property": "spin–orbit splittings at the band edges", "method": {"name": "r²SCAN with spin–orbit coupling", "program": "dft", "known_error": "In our tests on 11 semiconductors with no atom heavier than tellurium, r²SCAN's split-off energies were typically 5% under the measured ones (in Carrier and Wei, arXiv:cond-mat/0403409), while its gaps are usually too narrow, and its spin splittings have had only one test against measurement (Sakano et al., arXiv:1205.3005)."}, "notes": ["The bands, and so the gap, were made self-consistent with spin–orbit coupling, with no atom moved."], "caution": "The crystal's structure or ground state is in some doubt; see the notes after the results.", "structure": {"cell": {"a": 2.825, "b": 5.312, "c": 8.491}, "sites": [["Ti", "2a", 0, 0, 0], ["P", "2b", 0.5, 0, 0.3471], ["N", "2a", 0, 0, 0.2353], ["N", "4e", 0.5, 0.2452, 0.9485]], "relaxed_in": "r²SCAN", "starting_structure": "a calculated one from the Alexandria database"}, "values": {"r²SCAN_gap_without_the_coupling_eV": 0.89, "r²SCAN_gap_with_the_coupling_eV": 0.89, "valence_top_at": "Γ", "conduction_bottom_at": "Γ", "valence_spin_splitting_meV": 0, "valence_spin_splitting_coefficient_α_eV_Å": "under 0.05", "conduction_spin_splitting_meV": 0, "conduction_spin_splitting_coefficient_α_eV_Å": "under 0.05"}, "ground_state": {"method": "r²SCAN", "program": "dft", "energy_above_hull_meV_per_atom": 124, "magnetic_order": "none"}, "notes_on_the_results": {"notes": ["Without the coupling, neither edge is a threefold level that lies clear of the other bands, so no split-off energy is given.", "Spins at the valence edge: the band's two branches lie within 1 meV of each other. Near Γ they have no splitting that is linear in k, or one with a coefficient under 0.05 eV Å. The fit gives about 0.008, which is too small to be resolved here.", "Spins at the conduction edge: the band's two branches lie within 1 meV of each other. Near Γ they have no splitting that is linear in k, or one with a coefficient under 0.05 eV Å. The fit gives about 0.019, which is too small to be resolved here.", "The remaining notes are on the crystal's structure and ground state.", "The crystal lies 124 meV per atom above another structure of this formula, one from our own calculations in space group C2/c.", "At its size, the gap in r²SCAN is typically 20 to 40% too narrow, by our tests, and can be under half the real one."]}, "run_times": {"this_property": ["r²SCAN+SOC single point with band energies (5 atoms, 224 k-points, with a search for the band edges over many further k-points): 9 s on 16 vCPUs (AMD EPYC)."]}}